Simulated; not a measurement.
{"formula": "YNiSn", "space_group": "Pnma", "property": "shifts of the vibrations at Γ with pressure", "method": {"name": "harmonic modes at Γ, from force constants by perturbation theory in r²SCAN, in cells with 2% less and more volume, with the shape and atoms relaxed", "program": "The DFT code, with our own scripts for the modes and their slopes", "known_error": "In our only test on a metal, Sb, the slope was nearly twice the measured one, while in 14 insulators without moments, half of 62 measured slopes, all under 10 cm⁻¹ per GPa, were met within 0.4."}, "notes": ["A Grüneisen parameter is −d ln ν/d ln V, and a slope is that times the frequency over the bulk modulus, both at zero pressure and 0 K.", "In our tests, two codes' Grüneisen parameters differed by up to 0.15 for lines above 170 cm⁻¹, and mostly by up to 0.4 for those from 90 to 150, and none under 90 was compared. For a line near 90 cm⁻¹ that pressure softens fast, they were −5.9 and −4.4.", "In our tests on 20 non-magnetic metals in r²SCAN, 1.5 times the k-points along each axis changed the highest line's Grüneisen parameter by 3% or less in 18, and by 10 and 14% in the other two.", "The k-points can move a metal's low modes far: in our tests a denser mesh raised one by half in one metal, and made a large imaginary one real in another.", "The values leave out spin–orbit coupling."], "caution": "Some of these results are doubtful; see the notes after them.", "structure": {"cell": {"a": 7.145, "b": 4.448, "c": 7.646}, "sites": [["Y", "4c", 0.0132, 0.25, 0.2029], ["Ni", "4c", 0.302, 0.25, 0.915], ["Sn", "4c", 0.1904, 0.25, 0.5871]], "relaxed_in": "r²SCAN", "starting_structure": "a measured one from the Crystallography Open Database"}, "values": {"highest_mode_slope_cm-1_per_GPa": 4.0, "highest_mode_gruneisen_parameter": 1.79, "least_gruneisen_parameter_of_modes_from_50_cm-1": 0.7, "modes": [{"frequency_cm-1": 68, "symmetry": "Ag", "allowed_in": "Raman", "gruneisen_parameter": 0.7, "slope_cm-1_per_GPa": 0.5, "kinetic_energy_and_motion": "Sn 58%, Y 25%, Ni 16%"}, {"frequency_cm-1": 74, "symmetry": "B1g", "allowed_in": "Raman", "gruneisen_parameter": 1.6, "slope_cm-1_per_GPa": 1.2, "kinetic_energy_and_motion": "Sn 49%, Y 33%, Ni 19%"}, {"frequency_cm-1": 94, "symmetry": "Ag", "allowed_in": "Raman", "gruneisen_parameter": 2.1, "slope_cm-1_per_GPa": 2.0, "kinetic_energy_and_motion": "Sn 56%, Ni 30%"}, {"frequency_cm-1": 96, "symmetry": "B3g", "allowed_in": "Raman", "gruneisen_parameter": 1.5, "slope_cm-1_per_GPa": 1.5, "kinetic_energy_and_motion": "Sn 55%, Ni 45%"}, {"frequency_cm-1": 97, "symmetry": "B2g", "allowed_in": "Raman", "gruneisen_parameter": 2.5, "slope_cm-1_per_GPa": 2.5, "kinetic_energy_and_motion": "Y 45%, Sn 39%, Ni 16%"}, {"frequency_cm-1": 98, "symmetry": "B1u", "allowed_in": "infrared", "gruneisen_parameter": 0.7, "slope_cm-1_per_GPa": 0.7, "kinetic_energy_and_motion": "Sn 77%"}, {"frequency_cm-1": 98, "symmetry": "B3u", "allowed_in": "infrared", "gruneisen_parameter": 3.8, "slope_cm-1_per_GPa": 3.9, "kinetic_energy_and_motion": "Ni 73%"}, {"frequency_cm-1": 99, "symmetry": "Au", "allowed_in": "neither Raman nor infrared", "gruneisen_parameter": 1.3, "slope_cm-1_per_GPa": 1.3, "kinetic_energy_and_motion": "Sn 51%, Ni 40%"}, {"frequency_cm-1": 110, "symmetry": "B1u", "allowed_in": "infrared", "gruneisen_parameter": 3.2, "slope_cm-1_per_GPa": 3.7, "kinetic_energy_and_motion": "Ni 85%"}, {"frequency_cm-1": 112, "symmetry": "Ag", "allowed_in": "Raman", "gruneisen_parameter": 2.2, "slope_cm-1_per_GPa": 2.6, "kinetic_energy_and_motion": "Ni 74%, Y 23%"}, {"frequency_cm-1": 115, "symmetry": "B3u", "allowed_in": "infrared", "gruneisen_parameter": 1.6, "slope_cm-1_per_GPa": 1.9, "kinetic_energy_and_motion": "Y 76%, Sn 23%"}, {"frequency_cm-1": 115, "symmetry": "B2g", "allowed_in": "Raman", "gruneisen_parameter": 1.0, "slope_cm-1_per_GPa": 1.2, "kinetic_energy_and_motion": "Sn 60%, Ni 37%"}, {"frequency_cm-1": 122, "symmetry": "Ag", "allowed_in": "Raman", "gruneisen_parameter": 1.8, "slope_cm-1_per_GPa": 2.3, "kinetic_energy_and_motion": "Y 81%, Ni 17%"}, {"frequency_cm-1": 136, "symmetry": "B3g", "allowed_in": "Raman", "gruneisen_parameter": 1.6, "slope_cm-1_per_GPa": 2.3, "kinetic_energy_and_motion": "Y 96%"}, {"frequency_cm-1": 137, "symmetry": "Au", "allowed_in": "neither Raman nor infrared", "gruneisen_parameter": 1.4, "slope_cm-1_per_GPa": 1.9, "kinetic_energy_and_motion": "Y 91%"}, {"frequency_cm-1": 140, "symmetry": "B2g", "allowed_in": "Raman", "gruneisen_parameter": 2.6, "slope_cm-1_per_GPa": 3.8, "kinetic_energy_and_motion": "Sn 47%, Ni 35%, Y 18%"}, {"frequency_cm-1": 150, "symmetry": "B3u", "allowed_in": "infrared", "gruneisen_parameter": 1.5, "slope_cm-1_per_GPa": 2.3, "kinetic_energy_and_motion": "Sn 53%, Y 38%"}, {"frequency_cm-1": 152, "symmetry": "B1u", "allowed_in": "infrared", "gruneisen_parameter": 2.2, "slope_cm-1_per_GPa": 3.4, "kinetic_energy_and_motion": "Y 54%, Ni 34%"}, {"frequency_cm-1": 152, "symmetry": "B2u", "allowed_in": "infrared", "gruneisen_parameter": 1.8, "slope_cm-1_per_GPa": 2.9, "kinetic_energy_and_motion": "Y 59%, Ni 35%"}, {"frequency_cm-1": 153, "symmetry": "B2g", "allowed_in": "Raman", "gruneisen_parameter": 1.7, "slope_cm-1_per_GPa": 2.6, "kinetic_energy_and_motion": "Y 78%"}, {"frequency_cm-1": 154, "symmetry": "B1g", "allowed_in": "Raman", "gruneisen_parameter": 1.5, "slope_cm-1_per_GPa": 2.4, "kinetic_energy_and_motion": "Y 50%, Ni 47%"}, {"frequency_cm-1": 167, "symmetry": "B3u", "allowed_in": "infrared", "gruneisen_parameter": 1.8, "slope_cm-1_per_GPa": 3.1, "kinetic_energy_and_motion": "Sn 62%, Y 35%"}, {"frequency_cm-1": 170, "symmetry": "B2g", "allowed_in": "Raman", "gruneisen_parameter": 2.15, "slope_cm-1_per_GPa": 3.8, "kinetic_energy_and_motion": "Ni 98%"}, {"frequency_cm-1": 174, "symmetry": "B3u", "allowed_in": "infrared", "gruneisen_parameter": 2.23, "slope_cm-1_per_GPa": 4.0, "kinetic_energy_and_motion": "Ni 92%"}, {"frequency_cm-1": 175, "symmetry": "Ag", "allowed_in": "Raman", "gruneisen_parameter": 1.93, "slope_cm-1_per_GPa": 3.5, "kinetic_energy_and_motion": "Y 56%, Sn 40%"}, {"frequency_cm-1": 175, "symmetry": "B1u", "allowed_in": "infrared", "gruneisen_parameter": 1.61, "slope_cm-1_per_GPa": 2.9, "kinetic_energy_and_motion": "Y 88%"}, {"frequency_cm-1": 193, "symmetry": "B2g", "allowed_in": "Raman", "gruneisen_parameter": 1.59, "slope_cm-1_per_GPa": 3.2, "kinetic_energy_and_motion": "Y 55%, Sn 44%"}, {"frequency_cm-1": 196, "symmetry": "Ag", "allowed_in": "Raman", "gruneisen_parameter": 2.03, "slope_cm-1_per_GPa": 4.1, "kinetic_energy_and_motion": "Ni 58%, Sn 42%"}, {"frequency_cm-1": 196, "symmetry": "B1u", "allowed_in": "infrared", "gruneisen_parameter": 1.89, "slope_cm-1_per_GPa": 3.8, "kinetic_energy_and_motion": "Sn 48%, Ni 44%"}, {"frequency_cm-1": 205, "symmetry": "Au", "allowed_in": "neither Raman nor infrared", "gruneisen_parameter": 1.78, "slope_cm-1_per_GPa": 3.8, "kinetic_energy_and_motion": "Ni 55%, Sn 44%"}, {"frequency_cm-1": 209, "symmetry": "B3g", "allowed_in": "Raman", "gruneisen_parameter": 1.8, "slope_cm-1_per_GPa": 3.9, "kinetic_energy_and_motion": "Ni 53%, Sn 43%"}, {"frequency_cm-1": 210, "symmetry": "B2u", "allowed_in": "infrared", "gruneisen_parameter": 1.58, "slope_cm-1_per_GPa": 3.5, "kinetic_energy_and_motion": "Sn 49%, Ni 43%"}, {"frequency_cm-1": 215, "symmetry": "B1g", "allowed_in": "Raman", "gruneisen_parameter": 1.79, "slope_cm-1_per_GPa": 4.0, "kinetic_energy_and_motion": "Sn 49%, Ni 34%, Y 17%"}], "bulk_modulus_GPa": 96, "percent_change_of_axes_for_1_percent_of_volume": {"a": 0.43, "b": 0.32, "c": 0.25}}, "ground_state": {"method": "r²SCAN", "program": "dft", "energy_above_hull_meV_per_atom": 0, "magnetic_order": "none"}, "notes_on_the_results": {"notes": ["If it's really a metal, free electrons largely hide the infrared lines.", "A separate calculation of its harmonic spectrum, by frozen waves, found no imaginary mode at its own wavevectors.", "The remaining notes are on the crystal's structure and ground state.", "Learned potentials relaxed some other structures of this formula and put them higher, and DFT didn't calculate them, so one may still be lower."]}, "run_times": {"this_property": ["r²SCAN relaxation in a fixed cell, 6 runs (12 atoms, 400 k-points): from 17 s (2 steps) to 59 s (4 steps) on 16 vCPUs, summing to 2.8 min.", "r²SCAN DFPT Γ-point phonons with their ground state, 3 runs (12 atoms, 400 k-points): 29 to 58 min each on 16 vCPUs, summing to 2.0 h.", "Together these used 33 vCPU-hours."]}}